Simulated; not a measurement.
{"formula": "Zr2NbC3", "space_group": "Pnma", "property": "Bader charges", "method": {"name": "r²SCAN, with Bader's analysis of the density", "program": "our DFT code", "known_error": "In our tests on over 100 crystals, our DFT code's and VASP's mean charges of an element differed by 0.01 e in the median, and by about 0.3 e at most, in perchlorates, where our DFT code's match a calculation with all the electrons."}, "notes": ["Sites are numbered by element in the order of the structure's list, and are given only where an element's atoms differ by 0.05 e or more.", "A Bader charge is not an oxidation state: in a salt it's usually smaller, and in an alloy it also counts how the atoms share the space.", "Our own script averages the atoms' charges, and gives any maximum of the density on a bond between two like atoms of a non-metal or metalloid to those atoms.", "Electrons between the atoms, as in an electride, count as an atom's unless the density has a maximum there."], "structure": {"cell": {"a": 6.544, "b": 4.632, "c": 9.813}, "sites": [["Zr", "4c", 0.1239, 0.25, 0.2492], ["Zr", "4c", 0.1269, 0.25, 0.9167], ["Nb", "4c", 0.1245, 0.25, 0.5836], ["C", "4c", 0.3688, 0.25, 0.4196], ["C", "4c", 0.3754, 0.25, 0.7502], ["C", "4c", 0.3801, 0.25, 0.0805]], "relaxed_in": "r²SCAN", "starting_structure": "a calculated one from the Alexandria database"}, "values": {"mean_charges_e": {"Zr": 1.99, "Nb": 1.86, "C": -1.95}, "charges_of_unlike_sites_e": {"C1": -1.99, "C2": -1.95, "C3": -1.91}, "mean_basin_volumes_Å3": {"Zr": 11.1, "Nb": 11.6, "C": 13.5}}, "ground_state": {"method": "r²SCAN", "program": "our DFT code", "energy_above_hull_meV_per_atom": 14, "magnetic_order": "none"}, "run_times": {"this_property": ["Our DFT code, r²SCAN single point with Bader charges (24 atoms, 288 k-points): 18 s on 16 vCPUs (AMD EPYC)."]}}